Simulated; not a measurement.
{"formula": "HfTe3O8", "space_group": "Ia-3", "property": "effective masses", "method": {"name": "r²SCAN without spin–orbit coupling or phonons, as the bare bands' conductivity masses, averaged over each edge's carriers at 300 K", "program": "The DFT code and BoltzTraP2 26.3.1", "known_error": "We have no test on bands as narrow as its holes', whose masses depend strongly on the functional, and whose real carriers often hop as small polarons, while in our tests the electrons' masses of 12 semiconductors were 8% off HSE06's."}, "notes": ["The distance to the next band is the least at one k-point, among the states within 0.1 eV of the edge.", "Spin–orbit coupling on its heavy atoms can change the masses markedly.", "The remaining notes are on the crystal's structure and ground state.", "The gap in r²SCAN is typically 20 to 30% too narrow, by our tests.", "With spin–orbit coupling a gap in r²SCAN is usually too narrow, so it needn't be nearer the real one than the gap without."], "caution": "The crystal's structure or ground state is in some doubt; see the notes after the results.", "values": {"electron_mass_mₑ": 1.1, "electron_density_of_states_mass_mₑ": 2.1, "effective_density_of_conduction_states_at_300_K_per_cm3": 7.8e+19, "conduction_bottom_at": "Γ", "distance_to_the_next_conduction_band_eV": 0.0, "hole_mass_mₑ": 9.9, "hole_density_of_states_mass_mₑ": 12, "effective_density_of_valence_states_at_300_K_per_cm3": 1.1e+21, "valence_top_at": "Γ", "distance_to_the_next_valence_band_eV": 0.0}, "structure": {"cell": {"a": 11.356}, "sites": [["Hf", "8a", 0, 0, 0], ["Te", "24d", 0.203, 0, 0.25], ["O", "16c", 0.1671, 0.1671, 0.1671], ["O", "48e", 0.0635, 0.139, 0.5989]], "relaxed_in": "r²SCAN", "starting_structure": "a measured one from the Crystallography Open Database"}, "ground_state": {"method": "r²SCAN", "program": "dft", "energy_above_hull_meV_per_atom": 0, "magnetic_order": "none"}, "notes_on_the_results": {"notes": ["Three bands meet at the conduction bottom.", "Two bands meet at the valence top.", "The remaining notes are on the crystal's structure and ground state.", "The ground state's band edges weren't searched for again with spin–orbit coupling, so its gap with that may be too wide."]}, "run_times": {"this_property": ["r²SCAN single point with band energies, 6 runs (48 atoms, 3×3×3 k-mesh): from 19 s (bands at 13 k-points) to 3.0 min (bands at 320 k-points) on 16 vCPUs (AMD EPYC), summing to 7.8 min.", "r²SCAN single point with band energies (48 atoms, 3×3×3 k-mesh, bands at 1 k-point): 25 s on 4 vCPUs (AMD EPYC).", "BoltzTraP2, band interpolation and Boltzmann transport (48 atoms, 21 bands, 158 irreducible k-points): 11 s on 4 vCPUs (AMD EPYC).", "Together these used 2.1 vCPU-hours."]}}